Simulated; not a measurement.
{"formula": "ZnMnSnO4", "space_group": "P4_122", "property": "refractive index and optical absorption", "method": {"name": "r²SCAN+U by independent particles, moved to HSE06's gap, without excitons, local fields, phonons or spin–orbit coupling", "program": "dft", "known_error": "We have no test on magnets, and in our tests on 54 other crystals with direct gaps over 1.2 eV, it missed the refractive index measured below the gap by 3% on average."}, "notes": ["In a magnet one shift for all transitions is crude, and those within an ion's own shell, which colour many such crystals, are missing.", "The onsets share the error of HSE06's gap. In our tests on eight chalcogenides of divalent manganese, HSE06 missed the measured gap by 0.3 eV on average, and was about 1 eV too narrow in the one oxide.", "The remaining notes are on the crystal's structure and ground state.", "In our tests on oxides of divalent Mn or Ni, the gap in r²SCAN with a U was mostly too narrow, by up to 1.8 eV.", "r²SCAN+U can choose the wrong magnetic order, or give one to a crystal that really has none."], "structure": {"cell": {"a": 6.229, "c": 8.743}, "sites": [["Zn", "4a", 0, 0.2292, 0], ["Mn", "4c", 0.2506, 0.2506, 0.375], ["Sn", "4b", 0.5, 0.2383, 0], ["O", "8d", 0.0204, 0.2562, 0.7585], ["O", "8d", 0.259, 0.4763, 0.987]], "relaxed_in": "r²SCAN+U (U = 1.7 eV on Mn)", "starting_structure": "a calculated one from the Open Quantum Materials Database"}, "values": {"refractive_index_at_long_wavelengths": 1.94, "electronic_permittivity": 3.77, "refractive_index_at_589_nm": 2.0, "birefringence_at_long_wavelengths": 0.002, "birefringence_at_589_nm": 0.002, "abbe_number": null, "onset_of_direct_absorption_at_1_per_μm_eV": 2.72, "onset_above_band_gap_eV": 0.1, "onset_of_direct_absorption_at_10_per_μm_eV": 4.99, "direct_absorption_at_589_nm_per_μm": 0, "efficiency_of_an_ideal_solar_cell_0.5_μm_thick_by_direct_absorption_percent": 7.9}, "ground_state": {"method": "r²SCAN+U", "program": "dft", "energy_above_hull_meV_per_atom": 0, "magnetic_order": "antiferromagnetic"}, "notes_on_the_results": {"notes": ["Every transition is moved up by 0.95 eV, which makes the least direct gap 2.63 eV, as in HSE06. That is also its band gap.", "The transition across r²SCAN+U's least direct gap, at Γ, is weak: its Kane energy 2|p|²/m is 0.45 eV, as a mean over polarisations (0.68 across c and 0.00 along c). The first transition at that point whose mean Kane energy is 1 eV or more lies 2.07 eV higher.", "The polarisations' onsets lie close together: their spread, from where one reaches 1 per μm to where all do, is 0.02 eV.", "Up to 10 eV, the mean ε₂, smoothed, has a peak of 4.1 at 8.7 eV.", "The mean index rises by 0.0621 from 656 to 486 nm, for an Abbe number of 16.1, which doesn't count, since the crystal absorbs at or near those wavelengths.", "Sunlight (AM1.5G) offers 4.7 mA/cm² above the band gap of 2.63 eV, of which a film 500 nm thick on a mirror, with no reflection at its front, absorbs 3.7. With only the radiative loss of a perfect absorber with that gap, a film's efficiency would be 7.9%."]}, "run_times": {"this_property": ["HSE06 single point (28 atoms, 32 k-points, spin-polarised): 1.9 min on 16 vCPUs (AMD EPYC).", "r²SCAN+U single point with independent-particle optics, 2 runs (28 atoms, 108 k-points, spin-polarised): 71 s (1 k-point for the optics, 59 empty bands) and 23 min (97 empty bands) on 16 vCPUs (AMD EPYC).", "Together these used 6.8 vCPU-hours."]}}